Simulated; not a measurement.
{"material": "amorphous As₂₇Sb₂₃Se₅₀", "family": "infrared chalcogenide glasses", "design": {"base": "Se", "second": "As", "second_percent": 27, "third": "Sb", "third_percent": 23, "fourth": null, "fourth_percent": 0}, "nominal_atomic_percent": {"As": 27.0, "Sb": 23.0, "Se": 50.0}, "method": "A learned potential (a NEP) cooled 6 melts of about 100 atoms (starting temperature 1200 K) at 0.7 K/ps, under 0.3 GPa, and another, PET-MAD, annealed them. r²SCAN+rVV10 then relaxed each glass's atoms and volume at 0 K. The melts were cooled under a load, which was chosen to bring six trial glasses near their measured densities. So fast a quench leaves more disorder than a real glass has, and the composition may really crystallise or unmix. VASP then calculated the cells in r²SCAN+rVV10 at one k-point, without spin. A cell counts as relaxed if no force is over 0.15 eV/Å. A learned potential proposes how the ions follow a strain or a field, and directions in which it slides are pinned. That can leave one cell's modulus a fifth too high. The moduli are Voigt's averages, an upper bound. Neighbours are counted within 0.4 Å of the sum of their covalent radii but not across four-membered rings, and their means are over the atoms. The mean bond length averages each kind of bond's median. The formation energy is from the elements' crystals and molecules, whose runs had their own cutoff and k-meshes, with no correction. The electrons' responses are plain r²SCAN's. The spectrum is of independent electrons on a finer mesh, with the empty bands raised by HSE06's shift. Tauc's line is fitted where α is 100,000 to 400,000 per cm. The index is at 1550 nm, from that spectrum alone. The index leaves out the defects' absorption, below the Tauc gap or under 0.25 eV in r²SCAN. A nearly gapless cell's index can be a fifth from the others'.", "check_against_measurements": {"summary": "Against measurements on chalcogenide films and glasses, this method's mean error, and its root-mean-square error in a change, were: density 3% low and 4% (32 cases, and 1 with no value); Young's modulus 14% low and 20% (32 cases); index 7% high and 11% (18 cases); dielectric constant κ 4% high and 24% (8 cases, and 2 with no value); Tauc gap 22% low and 29% (27 cases). Over amorphous materials of all sorts, they were 1% high and 2% for 50 bond lengths, and 1% high and 13% for 53 coordination numbers. Between like materials the Tauc gap did no better than predicting no change. There were too few cases to judge dielectric constant κ. No formation energy or thermal conductivity was compared.", "properties": {"density": {"bar": "met", "least_change_taken_as_resolved": "10%"}, "Young's modulus": {"bar": "missed, with an error in a change of 20%, against a bar of 13% and 44% for predicting no change", "least_change_taken_as_resolved": "22%"}, "refractive index": {"bar": "missed, with an error in a change of 11%, against a bar of 3.5% and 22% for predicting no change", "least_change_taken_as_resolved": "13%"}, "mean bond length": {"bar": "missed, with an error in a change of 2.7% among films, against a bar of 2% and 22% for predicting no change", "least_change_taken_as_resolved": "4%"}, "mean coordination number": {"bar": "missed, with an error in a change of 13% (15% among films), against a bar of 10% and 69% for predicting no change", "least_change_taken_as_resolved": "17%"}}, "failed": {"Tauc gap, between like materials": "an error in a change of 29%, against a bar of 9% and 24% for predicting no change"}}, "remarks": ["Tauc's line is fitted to the cells' mean r²SCAN spectrum of independent electrons, raised by that much, where α is 100,000 to 400,000 cm⁻¹."], "density_g_per_cm3": {"mean": 4.974, "standard_error": 0.029, "cells": 6}, "youngs_modulus_gpa": {"mean": 19.008, "standard_error": 0.779, "cells": 6}, "refractive_index": {"mean": 3.314, "standard_error": 0.025, "cells": 4}, "static_dielectric_constant": {"mean": 20.313, "standard_error": 0.668, "cells": 3}, "tauc_gap_ev": {"mean": 1.2, "standard_error": 0.055, "cells": 4}, "mean_coordination": {"mean": 2.573, "standard_error": 0.023, "cells": 6}, "mean_bond_length_angstrom": {"mean": 2.561, "standard_error": 0.003, "cells": 6}, "formation_energy_ev_per_atom": {"mean": -0.085, "standard_error": 0.003, "cells": 6}, "reuss_lower_bound_on_youngs_modulus_gpa": 16.878, "neighbours": {"As": {"As": {"number": 1.321, "median_distance_angstrom": 2.499}, "Sb": {"number": 0.278, "median_distance_angstrom": 2.736}, "Se": {"number": 1.426, "median_distance_angstrom": 2.425}}, "Sb": {"As": {"number": 0.326, "median_distance_angstrom": 2.736}, "Sb": {"number": 0.043, "median_distance_angstrom": 2.953}, "Se": {"number": 2.79, "median_distance_angstrom": 2.637}}, "Se": {"As": {"number": 0.77, "median_distance_angstrom": 2.425}, "Sb": {"number": 1.283, "median_distance_angstrom": 2.637}}}, "spectrum": {"note": "Near and below the gap it includes the defect states that so fast a quench leaves.", "photon_energy_ev": [0.2, 0.7, 1.2, 1.7, 2.2, 2.7, 3.2, 3.7, 4.2], "epsilon_2": [0.0, 0.04, 0.491, 3.248, 7.04, 10.138, 12.59, 13.064, 12.661]}, "notes_on_the_results": {"remarks": ["Cell 3 gave no response to a field. The electrons didn't reach self-consistency.", "HSE06's highest filled and lowest empty levels at Γ, which may be a defect's, lie 0.84, 1.26, 1.27, 1.47 eV apart in the cells. It puts the six levels on each side of the gap 0.39 eV further apart, on average, than r²SCAN does.", "The cells' own indices are 3.365, 3.285, 3.348, 3.258, and those cells' mean density is 4.943 g/cm³."]}, "run_times": ["melt and quench on a learned NEP in LAMMPS, and an anneal on PET-MAD-S 1.6, 6 runs (100 atoms): 958 to 1,245 s each on 4 vCPUs (AMD EPYC).", "r²SCAN+rVV10 relaxation in VASP, 6 runs (100 atoms): 857 to 2,923 s each on 16 vCPUs (AMD EPYC, Intel Xeon).", "r²SCAN response to a field in VASP, 3 runs (100 atoms): 1,098 to 2,960 s each on 16 vCPUs (AMD EPYC, Intel Xeon).", "r²SCAN+rVV10 force constants in VASP, 3 runs (100 atoms): 391 to 553 s each on 16 vCPUs (AMD EPYC, Intel Xeon).", "r²SCAN+rVV10 elastic constants in VASP, 6 runs (100 atoms): 851 to 1,194 s each on 16 vCPUs (AMD EPYC, Intel Xeon).", "HSE06 levels in VASP, 4 runs (100 atoms): 156 to 401 s each on 16 vCPUs (AMD EPYC, Intel Xeon).", "r²SCAN optical spectrum in VASP, 4 runs (100 atoms): 402 to 1,083 s each on 16 vCPUs (AMD EPYC).", "r²SCAN response to a field in VASP, with no result: 6,981 s on 16 vCPUs (AMD EPYC)."]}